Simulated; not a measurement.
{"property": "XPS core-level shifts at a defect", "host": "α-Al₂O₃", "formula": "Al2O3", "space_group": "R-3c", "defect": "C on a site of O next to Si on a site of Al", "symbol": "C_O–Si_Al(-1)", "charge": -1, "series": ["Core-level shifts of C in α-Al₂O₃", "Core-level shifts of Si in α-Al₂O₃", "Core-level shifts of the host's atoms around a guest on a site of O next to Si on a site of Al in α-Al₂O₃"], "method": "Every value is calculated by DFT, and not measured, in the plane-wave PAW program VASP 6.6.1. The cell has 190 sites, on a lattice from r²SCAN in our DFT code, with one mean-value k-point, a cutoff of 410 eV and the PAW files Al_GW, C, O and Si_GW. The start is the lowest state of this charge in an earlier search of many sites, shapes and spins, in r²SCAN and HSE06. Its relaxation is in the meta-GGA r²SCAN, as a closed shell. That state's bonds, charges and core levels are used to choose at most three atoms, within 5.5 Å of the defect. On that structure, r²SCAN, the screened hybrid HSE06 and the GGA PBEsol give each one's binding energy as the difference of two total energies (ΔSCF), without and with a whole core hole. Its electron leaves the cell, the valence electrons relax, and the atoms and the other core electrons are held. The hole has no spin, and there is no spin–orbit coupling. Such an energy holds a constant of the PAW file, so only its shift is given, from a reference in the same supercell. Our own code aligns each cell with the perfect one by its far atoms' core levels, and takes out the potential of a charged defect's images, as Kumagai and Oba's point charges (Phys. Rev. B 89, 195205) in the crystal's calculated static permittivity. Bader charges are from critic2, with the smooth valence density summed in the whole density's basins, so they can differ from all-electron ones. The warm-ups start from neutral atoms' density, which in a charged cell draws a harmless warning from VASP's mixer (BRMIX).", "definitions": "A positive shift is to a higher binding energy. It's that between two peaks of one sample, with one Fermi level, in the limit of few defects. A defect that moves the Fermi level also moves all the peaks together, which isn't counted. A charged defect's own potential is counted, with no screening by free carriers or by a nearby defect of the other sign. The initial-state part is from the Kohn–Sham core level in the ground state, and the screening part is the rest, which is negative where the electrons screen the hole better than at the reference. The final state is the one that an SCF with a closed shell reached, and there are no satellites, widths or intensities. Few atoms lie beside a dilute defect, so a shift doesn't show that its peak could be seen. A small v is a vacancy.", "lab_check": "This method missed its lab check, whose mark was a mean miss of 25%. On 36 shifts of a host's atom with one or two known bonds changed, r²SCAN's mean miss was 0.63 eV, or 56% of the measured shifts' mean size (59% in HSE06 and 52% in PBEsol). Of the 34 that were measured at 0.3 eV or more, it gave 33 the right sign and 1 almost no shift, but it gave the smaller shift of Si–H in silicon the wrong sign. All are lines of O, C, Si, Ge or As, so no metal's line was checked, and none was measured at a lone defect in a bulk crystal. They are of the same bond at a surface, at an interface or in a film, where its strain, screening and charge differ. Our shift was too large in 13 of the 14 where our defect was charged (mostly O–H), and too small in 15 of the 22 where it was neutral. On 6 shifts between two forms of a guest, mostly in heavily doped or implanted samples, r²SCAN's mean miss was 2.55 eV (89%), with every sign right. Most of that miss is from two shifts in SiO₂ between forms of opposite charge, which it made about 2.5 times too large.", "known_error": "In our tests in r²SCAN, a cell about twice as large moved 35 shifts at 16 charged defects by a mean 0.02 eV (1.5% of their mean size) and at most 0.08, and 12 shifts at 6 neutral ones by a mean 0.04 eV (6%) and at most 0.15, at a deep defect in silicon. A cutoff of 600 eV with harder PAW files for the light elements moved 20 shifts by a mean 0.01 eV (0.7%). Like atoms' core levels in the perfect cells differ by up to 0.04 eV, and mostly by under 0.01, so a shift of under 0.1 eV means little. Searching 61 defects again, with three times the random moves, found a lower state at 7 of their 183 stable charges (4%).", "notes": ["In our tests on a few gas molecules, the frozen core of this PAW file for Si made Si 2p shifts about 10% larger than all-electron ΔSCF's in PySCF with bonds to F or Cl, and about 20% with bonds to O.", "In our tests on a few gas molecules, the frozen core of this PAW file for Al put two Al 2p shifts a mean 0.15 eV (12%) off all-electron ΔSCF's in PySCF."], "lines": [{"line": "C 1s", "atom": "C1", "which": "the defect's own C", "neighbours_in_r²SCAN": "1 Si at 1.72 Å and 3 Al at 1.86 to 1.93 Å", "Bader_charge_in_r²SCAN_e": -2.78, "against": "the line of C_Al(+1) in the same crystal", "note": "With the hole in the reference the lowest empty level lies only 0.16 eV in r²SCAN and 0.14 eV in PBEsol above the highest filled one, at this k-point. So some charge may have fallen towards that hole, or another final state may lie close by, and this shift is less sure.", "shift_eV": {"r²SCAN": -13.05, "HSE06": -13.33, "PBEsol": -12.12}, "agreement_between_methods": "The three methods agree on the sign. They span 1.21 eV, or 9% of their mean size.", "parts_in_r²SCAN_eV": {"initial_state": -12.45, "screening": -0.6}, "alignment_and_images_included_in_r²SCAN_eV": -0.62, "reference_sites_in_r²SCAN": [{"neighbours": "3 O at 1.30 Å", "Bader_charge_e": 2.31}]}, {"line": "Si 2p", "atom": "Si2", "which": "the defect's own Si", "neighbours_in_r²SCAN": "1 C at 1.72 Å and 5 O at 1.80 to 2.06 Å", "Bader_charge_in_r²SCAN_e": 3.02, "against": "the line of Si_Al(+1) in the same crystal", "shift_eV": {"r²SCAN": -2.5, "HSE06": -2.39, "PBEsol": -2.35}, "agreement_between_methods": "The three methods agree on the sign. They span 0.15 eV, or 6% of their mean size.", "parts_in_r²SCAN_eV": {"initial_state": -2.24, "screening": -0.26}, "alignment_and_images_included_in_r²SCAN_eV": -0.67, "reference_sites_in_r²SCAN": [{"neighbours": "6 O at 1.76 to 1.87 Å", "Bader_charge_e": 3.21}]}, {"line": "Al 2p", "atom": "Al5", "which": "the Al whose bonds the defect changes most, or one of several such, which is on or near a site of its own, 1.9 Å from the nearest part of the defect", "neighbours_in_r²SCAN": "1 C at 1.86 Å and 5 O at 1.89 to 2.06 Å", "Bader_charge_in_r²SCAN_e": 2.45, "against": "the line of Al in the perfect crystal", "shift_eV": {"r²SCAN": -1.76, "HSE06": -1.74, "PBEsol": -1.66}, "agreement_between_methods": "The three methods agree on the sign. They span 0.10 eV, or 6% of their mean size.", "parts_in_r²SCAN_eV": {"initial_state": -1.51, "screening": -0.25}, "alignment_and_images_included_in_r²SCAN_eV": -0.31, "reference_sites_in_r²SCAN": [{"neighbours": "6 O at 1.86 to 1.97 Å", "Bader_charge_e": 2.51}]}], "structure_in_r²SCAN": {"shape": "One C lies on a 4-fold site of O, with 1 Si at 1.72 Å and 3 Al at 1.86 to 1.93 Å. One Si lies on a 6-fold site of Al, with 1 C at 1.72 Å and 5 O at 1.80 to 2.06 Å. Those two atoms are 1.72 Å apart.", "largest_force_eV_per_Å": 0.02, "triplet_above_the_closed_shell_at_this_structure_and_k_point_eV": 4.51, "nearest_and_most_shifted_atoms": {"columns": "atom, x, y and z (Å from the defect's middle), Bader charge (e), and initial-state shift (eV; Al 2p, C 1s, O 1s and Si 2p) from its own site in the perfect crystal, or for one of the defect's own atoms from its reference", "rows": ["C1 -0.340 0.700 0.367 -2.78 -12.45", "Si2 0.341 -0.700 -0.366 +3.02 -2.24", "O3 -0.511 -2.124 0.336 -1.68 +0.09", "O4 2.001 -0.871 0.345 -1.68 +0.11", "Al5 -2.012 0.632 1.177 +2.45 -1.51", "Al6 0.357 1.954 -0.911 +2.47 -1.40", "Al7 0.310 1.961 1.679 +2.48 -1.35", "O8 1.068 -1.975 -1.727 -1.66 +0.02", "O9 -1.090 -0.789 -1.827 -1.67 -0.35", "O10 1.138 0.495 -1.845 -1.67 -0.57", "O11 1.915 2.065 0.396 -1.68 -0.96", "O12 -0.374 3.352 0.384 -1.68 -0.86", "Al13 0.373 -0.725 -3.097 +2.51 -0.39", "O14 -1.320 1.926 2.621 -1.68 -0.79", "O15 1.333 0.647 2.609 -1.69 -0.58", "O16 -1.304 2.171 -1.831 -1.68 -0.60", "O17 -1.327 -0.669 2.624 -1.68 -0.64"]}, "references": {"C_Al(+1)": "One C lies 0.86 Å from a 6-fold site of Al, with 3 O at 1.30 Å.", "Si_Al(+1)": "One Si lies on a 6-fold site of Al, with 6 O at 1.76 to 1.87 Å."}, "primitive_cell_Å": ["-4.7596 0.0000 0.0000", "2.3798 -4.1219 0.0000", "-2.3798 1.3740 4.3321"], "supercell_matrix": [[-2, -3, -1], [0, 2, -1], [3, 0, -1]], "nearest_image_Å": 12.7}, "run_times": ["r²SCAN relaxation in VASP, with core levels and a triplet's single point, 3 runs (190 atoms): 410 to 1,042 s each on 16 vCPUs (AMD EPYC).", "r²SCAN relaxation of the perfect cell in VASP, with core levels and Bader charges (190 atoms): 284 s on 16 vCPUs (AMD EPYC).", "r²SCAN single point in VASP, and its Bader charges in critic2, 4 runs (190 atoms): 224 to 268 s each on 16 vCPUs (AMD EPYC).", "r²SCAN single points without a core hole and with each, in VASP, from a semilocal warm-up, 5 runs (190 atoms): 301 to 702 s each on 16 vCPUs (AMD EPYC).", "HSE06 single point without a core hole, in VASP, from a semilocal warm-up, 4 runs (190 atoms): 846 to 1,161 s each on 16 vCPUs (AMD EPYC).", "HSE06 single point with a core hole, in VASP, from a semilocal warm-up, 7 runs (190 atoms): 920 to 1,529 s each on 16 vCPUs (AMD EPYC, Intel Xeon).", "PBEsol single points without a core hole and with each, in VASP, from a semilocal warm-up, 5 runs (190 atoms): 150 to 312 s each on 16 vCPUs (AMD EPYC).", "PBEsol single point without a core hole, in VASP, from a semilocal warm-up (190 atoms): 63 s on 16 vCPUs (Intel Xeon)."]}